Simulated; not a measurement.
{"formula": "CuNb13O33", "space_group": "C2/m", "property": "point defect", "of": {"defect": "W on Nb's site", "site": ["Nb", "4i", 0.0694, 0, 0.7285]}, "method": {"name": "DD-RSH-CAM supercell at one k-point, with the atoms held where r²SCAN left them after a search in PBEsol, and corrected for its size", "program": "VASP 6.6.1, with our DFT code for the band gap and the permittivities, and pydefect 0.10.1 for the correction", "known_error": "Seventeen donors' levels were 0.19 eV from measured ones on average, but the six deeper than 0.1 eV were 0.4 off and the worst 1.7."}, "notes": ["Only the nearest neighbours are listed, so longer bonds may be left out.", "A shallow level's depth isn't the hybrid's own, since the model takes its mass and permittivity from the study in r²SCAN.", "The remaining notes are on the crystal's structure and ground state.", "r²SCAN binds monovalent Cu in oxides too weakly against divalent Cu and the metal, by about 0.1 eV for each Cu atom in our test against measurement. So it makes Cu₂O unstable against CuO and Cu, though the real one is stable.", "r²SCAN puts Cu's and Ag's filled d levels too high, so such a compound's gap is typically 0.8 to 1.5 eV too narrow, and can close."], "caution": "Some of these results are doubtful; see the notes after them.", "values": {"host_band_gap_eV": 3.02, "stable_charges": [1, 0], "transition_levels": [{"charges": "+1/0", "above_valence_band_eV": 3.02, "below_conduction_band_eV": 0.0, "kind": "shallow donor"}]}, "structure": {"cell": {"a": 22.619, "b": 3.811, "c": 15.502, "beta": 91.55}, "sites": [["Cu", "2a", 0, 0, 0], ["Nb", "2c", 0, 0, 0.5], ["Nb", "4i", 0.0694, 0, 0.7285], ["Nb", "4i", 0.088, 0, 0.1805], ["Nb", "4i", 0.1389, 0, 0.9665], ["Nb", "4i", 0.156, 0, 0.4082], ["Nb", "4i", 0.2242, 0, 0.6384], ["Nb", "4i", 0.2927, 0, 0.8726], ["O", "2d", 0, 0.5, 0.5], ["O", "4i", 0.0125, 0, 0.2116], ["O", "4i", 0.0345, 0, 0.6198], ["O", "4i", 0.0731, 0, 0.0486], ["O", "4i", 0.0825, 0, 0.4531], ["O", "4i", 0.102, 0, 0.8649], ["O", "4i", 0.129, 0, 0.2896], ["O", "4i", 0.1526, 0, 0.6931], ["O", "4i", 0.1821, 0, 0.113], ["O", "4i", 0.1959, 0, 0.5267], ["O", "4i", 0.2235, 0, 0.9307], ["O", "4i", 0.2512, 0, 0.3624], ["O", "4i", 0.2664, 0, 0.7637], ["O", "4i", 0.3201, 0, 0.5989], ["O", "4i", 0.3456, 0, 0.0028], ["O", "4i", 0.3884, 0, 0.8336], ["O", "4i", 0.4294, 0, 0.2536]], "relaxed_in": "r²SCAN", "starting_structure": "a measured one from the Crystallography Open Database"}, "ground_state": {"method": "r²SCAN", "program": "our DFT code", "energy_above_hull_meV_per_atom": 3, "magnetic_order": "none"}, "notes_on_the_results": {"notes": ["By its imaginary polar vibration the perfect crystal would distort at 0 K, and these numbers are for the undistorted form.", "Charges from +1 to −1 were calculated, in a supercell of 141 atoms whose images lie 11.4 Å apart. There, at one mean-value k-point, away from Γ, VASP relaxed twelve defect structures with PBEsol, and then, with r²SCAN, the best at each charge that the defect held. A relaxation stops, often at its first step in the second functional, once it is predicted to gain under 4 meV more in the first or 8 meV in the second, and that gain is counted. One that runs out of steps may have up to 50 meV left. The size correction (after Kumagai and Oba) uses a static permittivity taken as 42 to over 200 by axis. In our DFT code's perturbation theory with r²SCAN a polar vibration is imaginary, at 131i cm⁻¹, so the crystal has no static permittivity of its own, and that vibration is taken as real and very soft. Of three sites it is on the one that is lowest at a charge of +1, by 0.54 and 0.65 eV in PBEsol. Its other charges were started only there, and on another site its levels may differ. Of the seven sites that Nb has, only three were calculated.", "VASP then ran DD-RSH-CAM on two of the defect's structures and on the perfect cell, with the atoms held. Those are the states that were stable in r²SCAN or might become so, with any other spin that lay lowest in PBEsol but that neither of the two could hold, and the hybrid hasn't tested any other charge. The valence-band top is the perfect cell's highest level, moved by r²SCAN's step from its k-point to the true top, and the gap of 3.0 eV is DD-RSH-CAM's by our DFT code. DD-RSH-CAM's share of exact exchange falls from 100% at short range to 19% at long range, which is the inverse of the crystal's electronic permittivity, and is half way between at 0.4 Å. Where a band edge is made of d levels whose shell isn't full, DD-RSH-CAM's gap can be far too wide: by 1 to 3 eV in the monoxides from MnO to NiO (Liu et al., 2020, J. Phys.: Condens. Matter 32, 015502). In our tests it is 0.7 eV too wide in TiO₂, whose shell is empty, and in LiCoO₂, whose cobalt has no moment, it is 6.5 eV where HSE06 gives 4.2. In our tests DD-RSH-CAM gives Cu₂O its measured gap, but makes those of CuCl, CuBr and CuI 0.5 to 0.8 eV too wide.", "As the Fermi level rises through the gap, the defect's charge goes from +1 to 0. (+1/0) is shallow: no deeper state of its electron was found, and a hydrogen-like model with a calculated band mass of 0.83 free-electron masses binds it by under 0.01 eV. No negative state was found to be stable in the gap.", "Counting from the valence-band top, the study from r²SCAN's energies, in HSE06's gap of 2.0 eV, has (+1/0) shallow, under 0.01 eV from the conduction-band bottom by a hydrogen-like model.", "At a charge of +1, it has 6 O at 1.75 to 2.15 Å, where Nb had 6 O at 1.84 to 2.22 Å.", "In DD-RSH-CAM some of the charge is in a band at a charge of 0, so that state is left out.", "At a charge of +1, DD-RSH-CAM leaves a force of 0.8 eV/Å, net of any in the perfect cell, on an atom, so that state might gain up to some tenths of an eV by relaxing.", "Where W has a partly filled d or f shell, its levels are less sure, since its structures and spins come from semilocal functionals, and a hybrid too can misplace such a shell. At a charge of −1 the extra electrons spread widely from each of the search's usual starting structures that settled in PBEsol, whose conduction band lies too low. So four distorted starting structures were relaxed again at a k-point where that band lies 0.26 eV higher. None gave a settled structure with those electrons localised in the gap. A DX centre isn't ruled out.", "These further numbers aren't settled. A state at a charge of 0 isn't counted, since some of the charge is in a band. If it is counted, then by DD-RSH-CAM's own states, at +1 and 0, (+1/0) lies 0.36 eV below the conduction-band bottom. The energy of so spread an electron depends on the cell. At its one k-point, the perfect crystal's lowest empty level lies 0.00 eV above the conduction-band bottom, and the electron gains up to 0.27 eV by exchange with itself."]}, "run_times": {"this_property": ["Our DFT code, r²SCAN DFPT permittivity and Born charges with their ground state (47 atoms, 40 k-points, further k-points of its own for the field's response): 2.7 min on 16 vCPUs (AMD EPYC).", "Our DFT code, RPA@r²SCAN dielectric matrix at one q-point with its ground state (47 atoms, 3 k-points, 2,786 empty bands, 100 eV screening cutoff): 5.2 min on 16 vCPUs (AMD EPYC).", "Our DFT code, DD-RSH-CAM single point (47 atoms, 20 k-points): 5.2 min on 32 vCPUs (Intel Xeon).", "Our DFT code, DD-RSH-CAM's screened stand-in single point with band energies (47 atoms, 20 k-points, bands at 3 k-points): 8.6 min on 32 vCPUs (Intel Xeon).", "Our DFT code, r²SCAN single point (47 atoms, 20 k-points): 11 s on 16 vCPUs (AMD EPYC).", "Our DFT code, HSE06 single point with band energies (47 atoms, 20 k-points, bands at 3 k-points): 8.5 min on 32 vCPUs (Intel Xeon).", "Our DFT code, r²SCAN single point with band energies (47 atoms, 40 k-points, bands at 4 k-points): 11 s on 16 vCPUs (AMD EPYC).", "Our DFT code, r²SCAN DFPT Γ-point phonons, permittivity and Born charges with their ground state (47 atoms, 40 k-points, further k-points of its own for the field's response): 9.4 min on 16 vCPUs (AMD EPYC).", "pydefect, finite-size charge corrections, 16 runs: 2 to 4 s each on 4 vCPUs (AMD EPYC), summing to 48 s.", "Its runs, timed or not, include those on the perfect crystal, and the semilocal search for the defect's structures."]}}